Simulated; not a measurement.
{"formula": "Zr2CuAl8", "space_group": "P4/mmm", "property": "electric field gradients and quadrupole couplings", "method": {"name": "r²SCAN", "program": "dft", "known_error": "In our tests on 74 crystals, 83 quadrupole couplings of various elements lay typically 10% from the measured ones, and within 25% four times in five, though small ones can be far off."}, "notes": ["The gradients are for atoms at rest. Vzz is the tensor's principal value of largest size. A coupling is the size of eQVzz/h, for the isotope's tabulated quadrupole moment Q (Stone, IAEA, INDC(NDS)-0833, 2021). A site's number counts its element's sites in the structure's order."], "caution": "Some of these results are doubtful; see the notes after them.", "values": {"sites": {"Zr": {"Vzz_1e21_V_per_m2": -0.88, "asymmetry": 0.0, "isotope": "91Zr", "quadrupole_coupling_size_MHz": 3.76, "highest_NQR_line_MHz": 1.13}, "Cu": {"Vzz_1e21_V_per_m2": 2.78, "asymmetry": 0.0, "Vzz_axis": "along c", "isotope": "63Cu", "quadrupole_coupling_size_MHz": 14.8, "highest_NQR_line_MHz": 7.39}, "Al1": {"Vzz_1e21_V_per_m2": 2.94, "asymmetry": 0.12, "isotope": "27Al", "quadrupole_coupling_size_MHz": 10.4, "highest_NQR_line_MHz": 3.12}, "Al2": {"Vzz_1e21_V_per_m2": 1.92, "asymmetry": 0.0, "isotope": "27Al", "quadrupole_coupling_size_MHz": 6.8, "highest_NQR_line_MHz": 2.04}, "Al3": {"Vzz_1e21_V_per_m2": 2.42, "asymmetry": 0.07, "isotope": "27Al", "quadrupole_coupling_size_MHz": 8.57, "highest_NQR_line_MHz": 2.57}}}, "structure": {"cell": {"a": 4.112, "c": 10.891}, "sites": [["Zr", "2g", 0, 0, 0.3185], ["Cu", "1a", 0, 0, 0], ["Al", "2e", 0, 0.5, 0.5], ["Al", "2h", 0.5, 0.5, 0.3048], ["Al", "4i", 0, 0.5, 0.1261]], "relaxed_in": "r²SCAN", "starting_structure": "a calculated one from the Alexandria database"}, "ground_state": {"method": "r²SCAN", "program": "dft", "energy_above_hull_meV_per_atom": 60, "magnetic_order": "none"}, "notes_on_the_results": {"notes": ["By Löwdin's projections, Cu's d orbitals hold 9.68 electrons, and dxy + dx²−y² − (dxz + dyz)/2 − dz² is −0.01, with z along the axis of Vzz. These counts move charge from anions to cations, so they compare only between sites with like neighbours, and to about 0.03 electron. A positive imbalance makes Vzz more positive, but uneven p orbitals, which aren't counted, often outweigh it.", "At Zr, Al1, Al2 and Al3, a coarser mesh of k-points may change the gradient by up to a quarter, or by 0.04 × 10²¹ V/m² where it is small."]}, "run_times": {"this_property": ["r²SCAN single point with electric field gradients (11 atoms, 968 k-points): 6 s on 16 vCPUs (AMD EPYC).", "r²SCAN single point with electric field gradients (11 atoms, 486 k-points): 11 s on 4 vCPUs (AMD EPYC).", "r²SCAN single point (11 atoms, 486 k-points): 14 s on 4 vCPUs (AMD EPYC).", "Together these used 3.3 vCPU-minutes."]}}